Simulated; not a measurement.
{"formula": "Na2AgTcF8", "space_group": "Cmmm", "property": "magnetic ground state among collinear orders", "method": {"name": "r²SCAN", "program": "dft", "known_error": "On insulators without a U in our tests, it told rightly whether a magnet has a net moment or is an antiferromagnet in 124 of 135, missed measured ordered moments by 0.4 μB on average, and gave an order to 9 of 22 that really have none. Its competing phases and elements may have used any of our builds. Put on one zero, their energies agreed within 0.13 meV per atom in nine of ten, but about one magnetic run in fifty ended in another state."}, "notes": ["The moments are spins alone, and a site's is that within a sphere whose radius is about 0.4 of its atom's shortest bond. That holds only a third to three quarters of a 4d or 5d ion's spin.", "A label such as F1 counts that element's sites, in the structure's order."], "caution": "Some of these results are doubtful; see the notes after them.", "structure": {"cell": {"a": 6.84, "b": 7.144, "c": 7.004}, "sites": [["Na", "4k", 0, 0, 0.2475], ["Ag", "2b", 0.5, 0, 0], ["Tc", "2c", 0.5, 0, 0.5], ["F", "4g", 0.2062, 0, 0], ["F", "4h", 0.2173, 0, 0.5], ["F", "8n", 0, 0.3188, 0.2952]], "relaxed_in": "r²SCAN", "starting_structure": "a calculated one from the Alexandria database"}, "values": {"magnetic_order": "antiferromagnetic", "kind_of_order_is_decided_in_this_method": true, "net_moment_μB_per_formula_unit": 0.0, "site_moments_μB": {"Ag": [0.47, -0.47], "Tc": [1.66, -1.66], "F1": [0.11, -0.11], "F2": [0.07, -0.07]}, "list_of_orders": [{"order": "the ground state's order (spins opposed in half of the Tc–Tc pairs at 4.95 Å and none at 7.00 Å)", "energy_meV_per_magnetic_atom": -3.8}, {"order": "parallel spins on Tc with Ag opposed", "energy_meV_per_magnetic_atom": 0}, {"order": "spins opposed in all of the Tc–Tc pairs at 4.95 Å and none at 7.00 Å", "energy_meV_per_magnetic_atom": 0.5}, {"order": "spins opposed in half of the Tc–Tc pairs at 4.95 Å and all at 7.00 Å", "energy_meV_per_magnetic_atom": 74}]}, "ground_state": {"method": "r²SCAN", "program": "dft", "energy_above_hull_meV_per_atom": 21}, "notes_on_the_results": {"notes": ["By their coarse meshes of k-points, the list's energies can be several meV off.", "Spins are opposed in half of the Tc–Tc pairs at 4.95 Å and in all at 6.84 Å. The spins form alternating (110) layers, 4.9 Å apart.", "This is the lowest state found from 14 collinear starts. The list's distances and energies, per Tc, are from rougher runs with fewer k-points, on the structure relaxed from parallel spins. With the full k-points, and relaxed only where that promised a gain, this state lies 3.8 meV per Tc below the state whose large Tc spins are parallel. Relaxing this order promised next to no gain, so its structure is the one to which the parallel start relaxed. The list leaves out further states, from +79 up.", "Without a U, the gap in r²SCAN of a compound with moments on an open d shell can be several times too narrow."]}}